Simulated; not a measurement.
{"formula": "Ca2InSn5", "space_group": "Pbam", "property": "Bader charges", "method": {"name": "r²SCAN, with Bader's analysis of the density", "program": "our DFT code", "known_error": "In our tests on over 100 crystals, our DFT code's and VASP's mean charges of an element differed by 0.01 e in the median, and by about 0.3 e at most, in perchlorates, where our DFT code's match a calculation with all the electrons."}, "notes": ["A Bader charge is not an oxidation state: in a salt it's usually smaller, and in an alloy it also counts how the atoms share the space.", "Our own script averages the atoms' charges, and gives any maximum of the density on a bond between two like atoms of a non-metal or metalloid to those atoms.", "Electrons between the atoms, as in an electride, count as an atom's unless the density has a maximum there.", "The values leave out spin–orbit coupling.", "The remaining notes are on the crystal's structure and ground state.", "r²SCAN puts grey tin, the reference for Sn, about 0.1 eV per atom too far below white tin, the metal (against the real difference in Mehl et al., arXiv:2010.07168). So a metal's formation energy can be about 0.1 eV too high for each Sn atom, as our fit to measured intermetallics also finds, with a wide scatter. That changes its energy above the hull only where elemental Sn is a competing phase."], "values": {"mean_charges_e": {"Ca": 1.33, "In": -0.2, "Sn": -0.49}, "mean_basin_volumes_Å3": {"Ca": 14.4, "In": 27.8, "Sn": 31.0}}, "structure": {"cell": {"a": 6.711, "b": 13.352, "c": 4.728}, "sites": [["Ca", "4g", 0.2416, 0.3727, 0], ["In", "2b", 0, 0, 0.5], ["Sn", "2d", 0, 0.5, 0.5], ["Sn", "4g", 0.242, 0.123, 0], ["Sn", "4h", 0.0092, 0.7498, 0.5]], "relaxed_in": "r²SCAN", "starting_structure": "a calculated one from the Alexandria database"}, "ground_state": {"method": "r²SCAN", "program": "our DFT code", "energy_above_hull_meV_per_atom": 49, "magnetic_order": "none"}, "run_times": {"this_property": ["Our DFT code, r²SCAN single point with Bader charges (16 atoms, 216 k-points): 27 s on 16 vCPUs (AMD EPYC)."]}}